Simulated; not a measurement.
{"formula": "Ba2IrIn", "space_group": "Cm", "property": "relaxed structure and formation energy", "method": {"name": "r²SCAN+rVV10", "program": "our DFT code", "known_error": "On layered crystals in our tests, it missed measured formation enthalpies by 0.08 eV per atom and volumes by 1.9% on average. Its competing phases and elements may have used any of our builds. Put on one zero, their energies agreed within 0.13 meV per atom in nine of ten, but about one magnetic run in fifty ended in another state."}, "notes": ["A learned potential took the relaxation's first steps, and DFT finished it. No distortion of lower symmetry was looked for, except any that an order of spins or orbitals brings, so the crystal may be unstable against one.", "The values with spin–orbit coupling rest on a further run, with no atom moved and the spins started along c. All the others leave it out. In our tests on six compounds, our DFT code and VASP differed by 0.01 eV per atom on average in the coupling's effect on the formation energy.", "The hull is built from a list of measured and predicted phases of these elements, in the same method. Most of those were relaxed by a learned potential and then loosely by DFT, which in a few left the potential's cell as it was.", "In our tests the cohesive energies of 22 transition metals missed by 0.4 eV per atom on average, and a compound carries its elements' errors in proportion.", "The states at the Fermi level are averaged over about 0.1 eV.", "A label such as Ba1 counts that element's sites, in the structure's order.", "The formation energy is relative to bcc Ba, fcc Ir and fcc In.", "Our list of phases has no other structure of this formula, so none was compared."], "caution": "Some of these results are doubtful; see the notes after them.", "structure": {"cell": {"a": 8.835, "b": 4.236, "c": 8.8, "beta": 106.6}, "sites": [["Ba", "2a", 0, 0, 0], ["Ba", "2a", 0.1449, 0, 0.5115], ["Ir", "2a", 0.4673, 0, 0.2551], ["In", "2a", 0.7723, 0, 0.2559]], "relaxed_in": "r²SCAN+rVV10", "before_relaxation": {"source": "a calculated one from the Alexandria database", "space_group": "Cm", "cell": {"a": 8.795, "b": 4.378, "c": 8.886, "beta": 106.56}, "sites": [["Ba", "2a", 0, 0, 0], ["Ba", "2a", 0.1456, 0, 0.509], ["Ir", "2a", 0.4563, 0, 0.2538], ["In", "2a", 0.7668, 0, 0.2547]]}}, "values": {"formation_energy_eV_per_atom": -0.312, "energy_above_hull_meV_per_atom": 127, "cohesive_energy_eV_per_atom": 3.99, "band_gap_eV": 0.0, "states_at_fermi_level_per_eV_per_atom": 0.85, "unenhanced_sommerfeld_coefficient_mJ_per_K2_per_mol_of_atoms": 2.01, "density_g_per_cm3": 6.12, "volume_Å3_per_atom": 39.45, "magnetic_order": "ferromagnetic", "kind_of_order_is_decided_in_this_method": false, "net_moment_μB_per_formula_unit": 0.33, "formation_energy_with_spin_orbit_eV_per_atom": -0.299, "band_gap_with_spin_orbit_eV": 0.0, "states_at_fermi_level_with_spin_orbit_per_eV_per_atom": 0.79, "dimensions_of_bonding": 2, "is_polar": true, "nearest_neighbours_Å": {"Ir–In": 2.69, "Ba–Ir": 3.16}, "neighbours": {"Ba1": "2 Ir at 3.16 Å and 3 In (1 at 3.42 and 2 at 3.50 Å)", "Ba2": "2 Ir at 3.16 Å and 3 In (1 at 3.42 and 2 at 3.50 Å)", "Ir": "3 In (1 at 2.69 and 2 at 2.73 Å) and 4 Ba at 3.16 Å", "In": "3 Ir (1 at 2.69 and 2 at 2.73 Å) and 6 Ba (2 at 3.42 and 4 at 3.50 Å)"}, "lowest_mixture_of_other_formulas": [{"formula": "BaIn", "space_group": "Cmcm", "share_of_atoms": 0.5, "formation_energy_eV_per_atom": -0.594, "structure_is_from": "the Materials Project"}, {"formula": "Ba8Ir7", "space_group": "P-6m2", "share_of_atoms": 0.417, "formation_energy_eV_per_atom": -0.282, "structure_is_from": "our own calculations"}, {"formula": "BaIr2", "space_group": "P4_332", "share_of_atoms": 0.083, "formation_energy_eV_per_atom": -0.299, "structure_is_by_analogy": true}], "energy_above_that_mixture_meV_per_atom": 127}, "notes_on_the_results": {"notes": ["The strongest bonds, judged by their lengths, form layers, and the shortest contact between those is Ba–Ba at 4.82 Å.", "The relaxed crystal is itself among the listed phases, one from Alexandria.", "The magnetic order is undecided, since no order with opposed spins was tried. DFT often gives a metal weak moments that the real one lacks, so this one's may not be real."]}, "run_times": {"relaxation_and_ground_state": ["The learned potential PET-MAD, first guess at the structure, which DFT may not use (4 atoms): 12 s on 4 vCPUs (AMD EPYC).", "Our DFT code, r²SCAN+rVV10 single point, 4 runs (4 atoms): from 15 s (240 k-points, light settings) to 33 s (240 k-points, spin-polarised, light settings) on 4 vCPUs (AMD EPYC), summing to 86 s.", "Our DFT code, r²SCAN+rVV10 relaxation, 2 runs (4 atoms, spin-polarised): 70 s (288 k-points, 8 steps) and 3.3 min (1,512 k-points, 5 steps) on 16 vCPUs (AMD EPYC).", "Our DFT code, r²SCAN+rVV10 single point with band energies (4 atoms, 1,512 k-points, bands at 432 k-points, spin-polarised): 86 s on 16 vCPUs (AMD EPYC).", "Our DFT code, r²SCAN+rVV10 single point with density of states (4 atoms, 980 k-points, spin-polarised): 63 s on 16 vCPUs (AMD EPYC).", "Our DFT code, r²SCAN+rVV10+SOC single point with density of states (4 atoms, 980 k-points): 3.2 min on 16 vCPUs (AMD EPYC).", "Together these used 2.8 vCPU-hours."]}}